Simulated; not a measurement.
{"formula": "Na3Ba2YbBiSb2", "space_group": "Amm2", "property": "a calculation that gave no result", "of": {"calculation": "an absorption spectrum with spin–orbit coupling", "settings": {"gap": "HSE06", "wavelength": 589, "thickness": 500}}, "method": {"name": "an absorption spectrum with spin–orbit coupling, for the crystal as relaxed in r²SCAN+rVV10", "program": "dft"}, "notes": ["The remaining notes are on the crystal's structure and ground state.", "r²SCAN binds trivalent Yb too weakly, by about 0.6 eV for each Yb atom beyond its usual error, and divalent YbCl₂ by 0.4, in our tests against measurement. It also puts Yb's filled 4f levels too high, which narrows the gap of a compound of divalent Yb or closes it.", "The ground state's two gaps alone don't show whether spin–orbit coupling has inverted the bands.", "Without spin–orbit coupling, the gap in r²SCAN+rVV10 of a compound of Pb, Bi or Po can be far wider than the real one, as it is in PbTe and Bi₂Te₃."], "structure": {"cell": {"a": 4.939, "b": 14.088, "c": 8.467}, "sites": [["Na", "2a", 0, 0, 0], ["Na", "4d", 0, 0.1214, 0.3647], ["Ba", "4e", 0.5, 0.2125, 0.0228], ["Yb", "2b", 0.5, 0, 0.6516], ["Bi", "2b", 0.5, 0, 0.2589], ["Sb", "4d", 0, 0.1551, 0.7338]], "relaxed_in": "r²SCAN+rVV10", "starting_structure": "a calculated one from the Open Quantum Materials Database"}, "ground_state": {"method": "r²SCAN+rVV10", "program": "dft", "energy_above_hull_meV_per_atom": 29, "magnetic_order": "none"}, "notes_on_the_results": {"notes": ["With spin–orbit coupling r²SCAN's bands have no gap, against 0.09 eV without it, and a metal's spectrum with the coupling hasn't been set up here."]}, "run_times": {"this_calculation": ["r²SCAN single point, 3 runs (9 atoms): from 20 s (32 k-points) to 69 s (300 k-points) on 4 vCPUs (Intel Xeon), summing to 1.9 min.", "r²SCAN single point with band energies (9 atoms, 150 k-points, bands at 142 k-points): 30 s on 16 vCPUs (Intel Xeon).", "r²SCAN single point with band energies (9 atoms, 150 k-points, bands at 12 k-points): 47 s on 4 vCPUs (Intel Xeon).", "r²SCAN+SOC single point with band energies (9 atoms, 96 k-points, with a search for the band edges over many further k-points): 36 s on 16 vCPUs (Intel Xeon).", "Together these used 28 vCPU-minutes."]}}